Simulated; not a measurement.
{"formula": "ScPd4Sn", "space_group": "C2/m", "property": "Mössbauer parameters", "of": {"nucleus": "119Sn"}, "method": {"name": "r²SCAN", "program": "dft", "known_error": "In our tests its isomer shifts missed 27 measured ones by 0.12 mm/s on average, and its splittings were typically a quarter off, and too large for tin(II)."}, "notes": ["The parameters are for atoms at rest. Velocities are for the γ ray of 23.87 keV. The splitting has the sign of eQVzz, for the excited level's tabulated quadrupole moment Q of −132 mb (Stone, IAEA, INDC(NDS)-0833, 2021).", "The isomer shift is against CaSnO₃ or SnO₂, from the density at the nucleus by a straight line that is fitted to the measured shifts of 27 sites. How well it ranks similar crystals hasn't been tested.", "Spin–orbit coupling is left out, which can move the gradients at and beside Sn. In our tests it moved some heavy elements' by next to nothing, and Bi's in Bi₂Se₃ by over half."], "values": {"sites": {"Sn": {"isomer_shift_mm_per_s": 1.54, "quadrupole_splitting_mm_per_s": 0.61, "Vzz_1e21_V_per_m2": -7.17, "asymmetry": 0.37, "Vzz_axis": "towards a neighbouring Sc"}}}, "structure": {"cell": {"a": 9.394, "b": 3.722, "c": 6.047, "beta": 110.62}, "sites": [["Sc", "2a", 0, 0, 0], ["Pd", "4i", 0.3344, 0, 0.1674], ["Pd", "4i", 0.3398, 0, 0.672], ["Sn", "2c", 0, 0, 0.5]], "relaxed_in": "r²SCAN", "starting_structure": "a calculated one from the Alexandria database"}, "ground_state": {"method": "r²SCAN", "program": "dft", "energy_above_hull_meV_per_atom": 57, "magnetic_order": "none"}, "notes_on_the_results": {"notes": ["By Löwdin's projections, Sn's valence shell holds 1.36 s and 2.88 p electrons, of which the p orbital along the axis of Vzz holds 1.02 electrons, and the two across it 0.93 each on average. These counts move charge from anions to cations, so they compare only between sites with like neighbours, and to about 0.03 electron. In our tests an imbalance of under 0.2 electron followed the gradient poorly. In a few test crystals an s electron was worth about +3.6 mm/s of shift, and a p electron −0.4."]}, "run_times": {"this_property": ["r²SCAN single point with electric field gradients, 2 runs (6 atoms): 20 s (1,944 k-points) and 42 s (4,200 k-points) on 16 vCPUs (Intel Xeon).", "r²SCAN single point (6 atoms, 972 k-points): 1.7 min on 4 vCPUs (Intel Xeon).", "Together these used 23 vCPU-minutes."]}}